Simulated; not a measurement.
{"material": "amorphous Al₆₁La₂₇Nb₁₂ oxide", "nominal_atomic_percent": {"Al": 23.28, "La": 10.31, "Nb": 4.58, "O": 61.83}, "how_its_cells_were_made": "The learned potential PET-MAD-S 1.6 cooled 6 melts of about 100 atoms (starting temperature 3300 to 3900 K) at 73 to 86 K/ps, with its pressure corrected to DFT's, to 45% of their starting temperature, and then to 300 K in a few ps. VASP, in r²SCAN+rVV10 without spin, then relaxed each glass's atoms and volume at 0 K. Springs kept the hot anions from pairing. So fast a quench leaves more disorder than a real glass has, and the composition may really crystallise or unmix.", "cell": "Number 1 of 6. One cell's values scatter about the glass's.", "atoms_in_the_cell": {"Al": 23, "La": 10, "Nb": 5, "O": 62}, "structure": {"method": "A learned potential's quench, last relaxed in r²SCAN+rVV10 by our DFT code.", "cubic_cell_side_angstrom": 10.818, "positions_angstrom": {"Al": [[6.32, 1.99, 9.39], [8.8, 4.43, 4.88], [0.53, 3.36, 0.39], [10.39, 1.95, 5.52], [6.52, 4.71, 2.71], [4.01, 7.99, 4.73], [6.46, 5.92, 5.32], [4.32, 10.66, 10.27], [6.54, 8.0, 3.65], [3.78, 7.87, 8.18], [1.93, 1.67, 9.24], [9.17, 0.28, 7.44], [6.52, 7.09, 9.58], [0.53, 3.42, 3.13], [9.05, 4.68, 0.9], [10.14, 6.25, 2.9], [1.84, 9.69, 9.2], [1.5, 3.57, 6.98], [1.36, 7.7, 3.35], [6.31, 4.43, 0.02], [4.81, 7.02, 1.36], [9.45, 1.39, 9.82], [2.81, 9.0, 1.21]], "La": [[4.32, 4.6, 8.12], [3.6, 3.01, 1.36], [1.14, 6.41, 10.51], [0.48, 0.27, 1.74], [7.56, 9.75, 0.45], [6.73, 8.99, 6.92], [2.53, 10.79, 5.85], [1.21, 6.84, 6.55], [8.18, 1.71, 2.85], [8.98, 4.2, 8.09]], "Nb": [[9.64, 8.41, 8.93], [5.1, 0.08, 2.91], [5.87, 1.34, 6.27], [3.75, 3.86, 4.76], [9.74, 9.34, 4.89]], "O": [[9.17, 0.82, 0.79], [4.27, 9.99, 1.12], [3.2, 7.36, 0.73], [9.63, 10.22, 3.28], [10.31, 4.85, 4.01], [10.47, 7.57, 4.08], [4.98, 3.92, 3.31], [5.17, 4.87, 5.81], [2.71, 4.67, 6.25], [5.33, 5.3, 1.23], [9.84, 1.82, 8.04], [5.94, 2.63, 7.73], [6.26, 0.97, 4.4], [9.77, 0.36, 5.74], [9.13, 3.09, 5.89], [5.68, 7.54, 5.35], [7.45, 3.96, 1.25], [4.87, 10.78, 6.83], [6.18, 1.08, 1.72], [10.16, 3.63, 1.77], [6.02, 7.73, 0.29], [3.64, 1.18, 2.97], [0.86, 6.55, 2.1], [2.76, 6.47, 8.54], [1.23, 2.16, 6.0], [1.61, 9.69, 0.1], [5.26, 3.22, 10.19], [6.95, 5.39, 9.55], [9.14, 10.54, 9.18], [4.81, 7.58, 3.02], [10.54, 1.97, 3.76], [3.62, 9.32, 9.22], [8.94, 6.19, 1.69], [0.42, 1.86, 10.23], [7.61, 3.77, 3.78], [1.76, 0.27, 8.19], [6.65, 9.44, 2.63], [7.59, 8.36, 9.06], [9.19, 9.2, 7.02], [2.45, 3.08, 8.36], [1.39, 2.42, 1.76], [0.82, 8.45, 8.55], [2.22, 3.87, 3.67], [3.36, 8.36, 6.55], [4.09, 2.24, 5.61], [1.85, 9.22, 2.66], [0.79, 9.24, 5.48], [10.12, 4.5, 10.31], [6.9, 6.2, 3.59], [9.7, 6.64, 8.52], [1.99, 4.34, 0.12], [5.93, 0.3, 9.76], [9.75, 8.48, 10.76], [5.37, 7.17, 8.24], [4.25, 9.74, 4.35], [3.22, 1.22, 10.36], [2.51, 7.06, 4.48], [7.94, 8.57, 4.8], [7.99, 5.52, 6.04], [0.28, 4.75, 7.24], [7.96, 2.45, 9.73], [7.43, 0.51, 6.95]]}}, "density": {"method": "The volume that VASP's r²SCAN+rVV10 gave after the learned potential's quench.", "known_error": "It was 4% from the measured density (root mean square) in 45 oxide glasses and dense films.", "g_per_cm3": 4.55}, "thermal_conductivity": {"method": "Calculated by the harmonic theory of Allen and Feldman, in r²SCAN+rVV10 without spin, by our plane-wave PAW DFT code. That relaxed the cell's atoms again at its volume, to 0.003 eV/Å, and found its force constants by perturbation theory, at 500 eV and Γ. They were interpolated to 4×4×4 wavevectors, with the long-ranged forces of the Born charges. A mode's diffusivity sums its couplings to the others by the heat flux, and we gave that sum's delta function a Gaussian's standard deviation of 1.2 meV, which is four spacings of the lower half of the modes. The modes have Bose–Einstein statistics, and the structure is frozen at every temperature. Anharmonicity, the long free paths of sound waves, any electrons' heat and a film's interfaces are left out.", "known_error": "It usually reads low, and it failed its check on films. For about 55 bulk oxide glasses at room temperature, it gave a median 0.8 of the measured value, and 0.65 to 1.1 for eight in ten. About a quarter of those were measured as diffusivities, which we multiplied by our own heat capacities. For 19 oxide and nitride films the median was 0.8 too, but that range was 0.5 to 1.6, and it predicted the changes between one laboratory's films no better than assuming none. In–Zn and In–Ga–Zn oxides read 0.45 to 0.75, and no oxide of Hf or Zr could be checked. Other temperatures are nearly unchecked, and the cold values can be much lower still, as Si₃N₄'s was at 100 K.", "at_300_k_w_per_m_k": 0.901, "along_x_y_and_z_at_300_k_w_per_m_k": [0.91, 0.864, 0.929], "by_temperature_w_per_m_k": {"100 K": 0.414, "150 K": 0.596, "200 K": 0.73, "250 K": 0.829, "300 K": 0.901, "400 K": 0.995, "500 K": 1.05, "600 K": 1.08}}, "dielectric_response": {"method": "Perturbation theory in r²SCAN+rVV10 by our DFT code, on a shifted 2×2×2 mesh, with the ions' part from the harmonic modes at Γ. One soft mode can dominate that part in a cell.", "known_error": "These weren't themselves checked against measurements. In 356 oxide cells both constants were a median 2% above those of a method in VASP, whose static constant erred by about 25% against measured oxides. That one was 1.6 to 1.8 times too high for five of nine films with much La or Zr, and only 0.4 to 0.6 of the four highest measured constants, those of Nb₂O₅, SrTa₂O₆, LaLuO₃ and a bismuth borate.", "electronic_dielectric_constant": 3.57, "static_dielectric_constant": 16.5, "mean_born_charges_e": {"Al": 2.79, "La": 4.15, "Nb": 5.32, "O": -2.13}}, "run_times": ["r²SCAN+rVV10 relaxation, perturbation theory with a field and Allen–Feldman sums in our DFT code (100 atoms): 436 s on 16 vCPUs (AMD EPYC)."]}